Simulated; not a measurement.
{"formula": "Sc2IrGa", "space_group": "P4/mmm", "property": "plasma frequency and Fermi velocity", "method": {"name": "r²SCAN", "program": "The DFT code and BoltzTraP2 26.3.1", "known_error": "In our tests on 28 metals, its plasma frequencies missed the measured ones by 13% in the median and were mostly too high, most of all in the magnets Fe and FeSn, at 1.7 and 2.6 times the measured."}, "notes": ["BoltzTraP2 interpolated the bands from 256 irreducible k-points. The sums over the Fermi surface are at 300 K, without spin–orbit coupling. The plasma frequency is Drude's, unscreened. All electrons are taken to have one mean free path λ, which isn't calculated. Correlations that make electrons heavier are left out."], "caution": "The crystal's structure or ground state is in some doubt; see the notes after the results.", "values": {"plasma_frequency_eV": 4.23, "rms_fermi_velocity_1e5_m_per_s": 4.57, "resistivity_times_mean_free_path_1e-16_ohm_m2": 14.0, "lowest_plasma_frequency_eV": 4.12, "highest_plasma_frequency_eV": 4.44, "resistivity_times_mean_free_path_along_best_axis_1e-16_ohm_m2": 14.0, "resistivity_times_mean_free_path_along_worst_axis_1e-16_ohm_m2": 14.1}, "structure": {"cell": {"a": 3.264, "c": 6.613}, "sites": [["Sc", "2g", 0, 0, 0.2389], ["Ir", "1c", 0.5, 0.5, 0], ["Ga", "1d", 0.5, 0.5, 0.5]], "relaxed_in": "r²SCAN", "starting_structure": "a calculated one from the Open Quantum Materials Database"}, "ground_state": {"method": "r²SCAN", "program": "dft", "energy_above_hull_meV_per_atom": 15, "magnetic_order": "none"}, "notes_on_the_results": {"notes": ["The plasma frequency is 4.12 eV in the ab plane and 4.44 along c, with a root mean square of 4.23. On their own k-mesh, these sums have 0.58 states per eV and atom at the Fermi level.", "The resistivity times λ is 14.0 × 10⁻¹⁶ Ω m² in the ab plane and 14.1 along c, with a harmonic mean of 14.0.", "The remaining notes are on the crystal's structure and ground state.", "Learned potentials relaxed some other structures of this formula and put them higher, and DFT didn't calculate them, so one may still be lower."]}, "run_times": {"this_property": ["r²SCAN single point with band energies, 3 runs (4 atoms, 576 k-points): from 9 s (bands at 108 k-points) to 11 s (bands at 320 k-points) on 4 vCPUs (AMD EPYC), summing to 31 s.", "BoltzTraP2, band interpolation and Boltzmann transport, 2 runs (4 atoms, 3 bands): 7 s (108 irreducible k-points) and 7 s (256 irreducible k-points) on 4 vCPUs (Intel Xeon).", "Together these used 3.0 vCPU-minutes."]}}